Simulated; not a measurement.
{"formula": "Ti4Ga5Al", "space_group": "P4/m", "property": "orbital make-up of the electronic states", "method": {"name": "r²SCAN, with Löwdin's projections of the states", "program": "our DFT code", "known_error": "In our tests on 61 crystals, our DFT code and VASP agreed within 0.05 eV on a centre and 1 point on a share nine times in ten, but another choice of orbitals often changes a share by 10 to 60% of itself, and typically moves a centre by 0.1 eV, or by 0.3 for an early metal's d and 0.7 for a metal's p."}, "notes": ["Our DFT code projects the states on free atoms' orbitals, made orthogonal by Löwdin's method, and our own script averages over energy, so counts and shares are approximate.", "A shell's centre is the mean energy of the middle 80% of its filled states, over all its element's atoms, and its marks are the means around their 10% and 90% points. Its count includes its share of the bonds, so a formally empty shell has one too.", "Energies are from the Fermi level, and states are counted down to −17 eV. A shell may have gaps between its marks, so its centre is a mean and needn't be a level. Weight in a distant band can pull a mark far out, and the centre too.", "Densities of states are of both spins, and are converged to about 5%, except beside narrow peaks and in dips. Those at the Fermi level are averaged over about 0.1 eV, so beside a steep edge they take in its tail.", "The rest of the states lies in shells that aren't named, such as most elements' outer s, or in no orbital, as between the atoms. Most metals' empty p shells aren't projected on, so their neighbours' counts and shares take in part of that weight."], "structure": {"cell": {"a": 6.243, "c": 4}, "sites": [["Ti", "4j", 0.1952, 0.3725, 0], ["Ga", "1a", 0, 0, 0], ["Ga", "4k", 0.1068, 0.681, 0.5], ["Al", "1d", 0.5, 0.5, 0.5]], "relaxed_in": "r²SCAN", "starting_structure": "a calculated one, made by putting other elements into a structure from the Materials Project or the Crystallography Open Database and relaxing it with the learned potential PET-OMat"}, "values": {"filled_shells": {"Ti 3d": {"electrons_per_atom": 3.0, "centre_eV": -1.54, "lower_mark_eV": -4.7, "upper_mark_eV": -0.3}, "Ga 4s": {"electrons_per_atom": 1.1, "centre_eV": -6.7, "lower_mark_eV": -9.9, "upper_mark_eV": -2.6}, "Ga 4p": {"electrons_per_atom": 2.3, "centre_eV": -3.5, "lower_mark_eV": -8.1, "upper_mark_eV": -1.0}, "Al 3p": {"electrons_per_atom": 2.3, "centre_eV": -3.39, "lower_mark_eV": -7.7, "upper_mark_eV": -1.1}}, "states_at_the_fermi_level_per_eV_per_atom": 0.52, "mean_states_per_eV_per_atom_in_ranges_from_the_fermi_level": {"−1.5 to 0 eV": 0.63, "−0.3 to 0 eV": 0.53, "0 to 0.3 eV": 0.43, "0 to 1.5 eV": 0.58}, "shares_at_the_fermi_level_percent": {"Ti 3d": 77, "Ga 4p": 14, "Al 3p": 3, "Ga 4s": 2, "the rest": 4}, "states_at_the_fermi_level_per_eV_per_atom_of_its_element": {"Ti 3d": 0.99, "Ga 4s": 0.02, "Ga 4p": 0.15, "Al 3p": 0.15}}, "ground_state": {"method": "r²SCAN", "program": "our DFT code", "energy_above_hull_meV_per_atom": 0, "magnetic_order": "none"}, "notes_on_the_results": {"notes": ["Within 1.5 eV of the Fermi level the density of states, per eV and atom and averaged over about 0.1 eV, is highest (1.13) at the upper end of that range. Within 1.5 eV of the Fermi level it is lowest (0.37) at +0.35 eV."]}, "run_times": {"this_property": ["Our DFT code, r²SCAN single point with density of states (10 atoms, 324 k-points, 1,936-point k-mesh for the density of states): 19 s on 16 vCPUs (AMD EPYC)."]}}